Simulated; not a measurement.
{"formula": "NaAlP2O7", "space_group": "P2_1/c", "property": "band gap under pressure", "method": {"name": "r²SCAN, from cells of slightly less and more volume with the shape and atoms relaxed, at 0 K", "program": "dft", "known_error": "In our tests of r²SCAN on nine mostly stiff crystals without moments, the gap's dE/d ln V was on average 1.0 eV from the measured one and its dE/dP 7 meV per GPa, though a soft crystal's error per GPa can be many times that."}, "notes": ["The remaining notes are on the crystal's structure and ground state.", "The gap in r²SCAN is typically 20 to 30% too narrow, by our tests."], "values": {"gap_slope_with_pressure_meV_per_GPa": 60.5, "gap_slope_with_log_volume_eV": -5.82, "least_direct_gap_slope_with_log_volume_eV": -5.82, "hydrostatic_bulk_modulus_GPa": 96.2}, "structure": {"cell": {"a": 7.209, "b": 7.679, "c": 9.326, "beta": 111.75}, "sites": [["Na", "4e", 0.2091, 0.0248, 0.2033], ["Al", "4e", 0.2395, 0.0098, 0.7529], ["P", "4e", 0.1708, 0.7925, 0.4546], ["P", "4e", 0.4267, 0.2454, 0.0479], ["O", "4e", 0.0242, 0.5837, 0.8444], ["O", "4e", 0.1426, 0.6037, 0.3993], ["O", "4e", 0.1876, 0.6947, 0.1209], ["O", "4e", 0.3067, 0.2095, 0.8794], ["O", "4e", 0.3134, 0.136, 0.6136], ["O", "4e", 0.3779, 0.6453, 0.9411], ["O", "4e", 0.5002, 0.5814, 0.3559]], "relaxed_in": "r²SCAN", "starting_structure": "a measured one from the Crystallography Open Database"}, "ground_state": {"method": "r²SCAN", "program": "dft", "energy_above_hull_meV_per_atom": 0, "band_gap_eV": 6.3, "magnetic_order": "none"}, "notes_on_the_results": {"notes": ["With 2% less and more volume (steps of 0.02 in ln V), and the shape and atoms relaxed, the pressure changes by +2.02 and −1.83 GPa, which is a bulk modulus of 96.2 GPa. Each 1% of volume changes a by 0.26%, b by 0.51% and c by 0.20%, and the angles too.", "The r²SCAN gap changes by +117 meV when squeezed and by −115 meV when stretched, so dE/d ln V is −5.82 eV and dE/dP is 60.5 meV per GPa.", "The gap stays direct, so the least direct gap has nearly the same slope."]}, "run_times": {"this_property": ["r²SCAN relaxation in a fixed cell, 7 runs (44 atoms, 80 k-points): from 32 s (4 steps) to 55 s (5 steps) on 16 vCPUs (AMD EPYC), summing to 4.9 min.", "r²SCAN single point with band energies, 3 runs (44 atoms, 24 k-points, bands at 36 k-points): 17 to 26 s each on 16 vCPUs (AMD EPYC), summing to 60 s.", "Together these used 95 vCPU-minutes."]}}